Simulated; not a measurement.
{"formula": "La2AuGe2", "space_group": "C2/m", "property": "electric field gradients and quadrupole couplings", "method": {"name": "r²SCAN", "program": "dft", "known_error": "These runs use the DFT code's usual PAW data, as the ground state did."}, "notes": ["The gradients are for atoms at rest. Vzz is the tensor's principal value of largest size. A coupling is the size of eQVzz/h, for the isotope's tabulated quadrupole moment Q (Stone, IAEA, INDC(NDS)-0833, 2021). A site's number counts its element's sites in the structure's order.", "Spin–orbit coupling is left out, which can move the gradients at and beside Au. In our tests it moved some heavy elements' by next to nothing, and Bi's in Bi₂Se₃ by over half.", "At La1, La2, Ge1 and Ge2, a coarser mesh of k-points may change the gradient by up to a quarter, or by 0.04 × 10²¹ V/m² where it is small.", "The gradients are those of the magnetic state, whose order, uneven filling of the orbitals or slight distortion can give a site a gradient or an asymmetry that the structure's symmetry forbids. Where it makes a site's atoms differ, the largest is given. An NQR line leaves out the hyperfine field of that order, which would split it.", "The remaining notes are on the crystal's structure and ground state.", "r²SCAN can give a metal moments that are too large, or that the real one lacks, and can choose the wrong order."], "caution": "Some of these results are doubtful; see the notes after them.", "values": {"sites": {"La1": {"Vzz_1e21_V_per_m2": 5.61, "asymmetry": 0.73, "isotope": "139La", "quadrupole_coupling_size_MHz": 27.9, "highest_NQR_line_MHz": 5.64}, "La2": {"Vzz_1e21_V_per_m2": 1.97, "asymmetry": 0.26, "isotope": "139La", "quadrupole_coupling_size_MHz": 9.82, "highest_NQR_line_MHz": 2.09}, "Au": {"Vzz_1e21_V_per_m2": 35.9, "asymmetry": 0.09, "Vzz_axis": "at 85° to its shortest bond (to Ge)", "isotope": "197Au", "quadrupole_coupling_size_MHz": 475, "highest_NQR_line_MHz": 238}, "Ge1": {"Vzz_1e21_V_per_m2": -6.26, "asymmetry": 0.69, "isotope": "73Ge", "quadrupole_coupling_size_MHz": 29.7, "highest_NQR_line_MHz": 4.75}, "Ge2": {"Vzz_1e21_V_per_m2": 10.2, "asymmetry": 0.94, "isotope": "73Ge", "quadrupole_coupling_size_MHz": 48.3, "highest_NQR_line_MHz": 7.44}}}, "structure": {"cell": {"a": 11.37, "b": 4.517, "c": 11.26, "beta": 118.91}, "sites": [["La", "4i", 0.1003, 0, 0.4054], ["La", "4i", 0.289, 0, 0.8467], ["Au", "4i", 0.4402, 0, 0.1845], ["Ge", "4i", 0.0527, 0, 0.9254], ["Ge", "4i", 0.3819, 0, 0.389]], "relaxed_in": "r²SCAN", "starting_structure": "a calculated one from the Alexandria database"}, "ground_state": {"method": "r²SCAN", "program": "dft", "energy_above_hull_meV_per_atom": 43, "magnetic_order": "antiferromagnetic", "kind_of_order_is_decided_in_this_method": false}, "notes_on_the_results": {"notes": ["By Löwdin's projections in the DFT code, Au's d orbitals hold 9.55 electrons, and dxy + dx²−y² − (dxz + dyz)/2 − dz² is −0.05, with z along the axis of Vzz. These counts move charge from anions to cations, so they compare only between sites with like neighbours, and to about 0.03 electron. A positive imbalance makes Vzz more positive, but uneven p orbitals, which aren't counted, often outweigh it.", "The gradient at Au is less sure than the known error says. Those of linear gold(I) were 11 to 38% too small, and those of square-planar gold(III) up to 1.9 mm/s off, most of all where the measured one is near zero.", "Where the asymmetry is near 1, Vzz's sign and axis say little.", "The remaining notes are on the crystal's structure and ground state.", "The magnetic order is undecided, since the lowest states are too close to rank with confidence."]}, "run_times": {"this_property": ["r²SCAN single point with electric field gradients (20 atoms, 432 k-points, spin-polarised): 6.9 min on 16 vCPUs (Intel Xeon).", "r²SCAN single point with electric field gradients on a coarser k-mesh as a check (20 atoms, 225 k-points, spin-polarised): 66 s on 16 vCPUs (Intel Xeon).", "r²SCAN single point (20 atoms, 256 k-points, spin-polarised): 2.4 min on 16 vCPUs (AMD EPYC).", "Together these used 2.8 vCPU-hours."]}}